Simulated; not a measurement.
{"formula": "Li8N2Se", "space_group": "I4_1md", "property": "point defect", "of": {"defect": "Se vacancy"}, "method": {"name": "DD-RSH-CAM supercell at one k-point, with the atoms held where r²SCAN left them after a search in PBEsol, and corrected for its size", "program": "VASP 6.6.1, with our DFT code for the band gap and the permittivities, and pydefect 0.10.1 for the correction", "known_error": "Seven anion vacancies' levels were 0.2 eV from measured ones on average."}, "notes": ["Charges from +2 to 0 were calculated, in a supercell of 88 atoms whose images lie 9.9 Å apart. There, at one mean-value k-point, away from Γ, VASP relaxed five defect structures with PBEsol, and then, with r²SCAN, the best at each charge that the defect held. A relaxation stops, often at its first step in the second functional, once it is predicted to gain under 4 meV more in the first or 8 meV in the second, and that gain is counted. One that runs out of steps may have up to 50 meV left. The size correction (after Kumagai and Oba) uses a static permittivity of 18.5 to 18.6 by axis.", "The remaining notes are on the crystal's structure and ground state.", "The gap in r²SCAN is typically 20 to 30% too narrow, by our tests."], "caution": "Some of these results are doubtful; see the notes after them.", "values": {"host_band_gap_eV": 3.73, "stable_charges": [2, 1, 0], "further_charges_may_be_stable": true, "transition_levels": [{"charges": "+2/+1", "above_valence_band_eV": 1.43, "below_conduction_band_eV": 2.3}, {"charges": "+1/0", "above_valence_band_eV": 2.05, "below_conduction_band_eV": 1.68}]}, "structure": {"cell": {"a": 7.02, "c": 9.897}, "sites": [["Li", "4a", 0, 0, 0], ["Li", "4a", 0, 0, 0.4229], ["Li", "8b", 0, 0.1533, 0.1935], ["Li", "16c", 0.1881, 0.2353, 0.5584], ["N", "8b", 0, 0.2685, 0.3841], ["Se", "4a", 0, 0, 0.7349]], "relaxed_in": "r²SCAN", "starting_structure": "a calculated one from the Materials Project"}, "ground_state": {"method": "r²SCAN", "program": "our DFT code", "energy_above_hull_meV_per_atom": 0, "magnetic_order": "none"}, "notes_on_the_results": {"notes": ["VASP then ran DD-RSH-CAM on three of the defect's structures and on the perfect cell, with the atoms held. Those are the states that were stable in r²SCAN or might become so, and the hybrid hasn't tested any other charge. The valence-band top is the perfect cell's highest level, moved by r²SCAN's step from its k-point to the true top, and the gap of 3.7 eV is DD-RSH-CAM's by our DFT code. DD-RSH-CAM's share of exact exchange falls from 100% at short range to 20% at long range, which is the inverse of the crystal's electronic permittivity, and is half way between at 0.4 Å.", "As the Fermi level rises through the gap, the defect's charge goes from +2 to +1, then 0. (+2/+1) lies 1.43 eV above the valence-band top and 2.30 eV below the conduction-band bottom. (+1/0) lies 2.05 eV above the valence-band top and 1.68 eV below the conduction-band bottom. No negative state was found to be stable in the gap.", "Counting from the valence-band top, the study from r²SCAN's energies, in HSE06's gap of 3.0 eV, has (+2/+1) at 0.98 eV; (+1/0) at 1.63 eV. That puts (+2/+1) 2.02 eV and (+1/0) 1.37 eV below HSE06's conduction-band bottom.", "At a charge of +2, its 12 nearest Li (at first 2.62 to 3.19 Å away) move about 0.15 Å outwards. At a charge of +1, with one unpaired electron, its 12 nearest Li (at first 2.62 to 3.19 Å away) move about 0.1 Å outwards. At a charge of 0, its 12 nearest Li (at first 2.62 to 3.19 Å away) move by under 0.05 Å on average.", "No run was made at a negative charge, since the search stops where PBEsol shows no level of the defect's own for more electrons, so such a state isn't ruled out."]}, "run_times": {"this_property": ["Our DFT code, r²SCAN DFPT permittivity and Born charges with their ground state (22 atoms, 75 k-points, further k-points of its own for the field's response): 12 s on 16 vCPUs (AMD EPYC).", "Our DFT code, RPA@r²SCAN dielectric matrix at one q-point with its ground state (22 atoms, 4 k-points, 1,017 empty bands, 150 eV screening cutoff): 38 s on 16 vCPUs (Intel Xeon).", "Our DFT code, DD-RSH-CAM single point (22 atoms, 75 k-points): 3.5 min on 16 vCPUs (Intel Xeon).", "Our DFT code, DD-RSH-CAM's screened stand-in single point with band energies (22 atoms, 75 k-points, bands at 4 k-points): 2.9 min on 16 vCPUs (Intel Xeon).", "Our DFT code, r²SCAN single point (22 atoms, 75 k-points): 10 s on 4 vCPUs (Intel Xeon).", "Our DFT code, HSE06 single point with band energies (22 atoms, 75 k-points, bands at 4 k-points): 1.8 min on 16 vCPUs (Intel Xeon).", "Our DFT code, r²SCAN single point with band energies (22 atoms, 75 k-points, bands at 4 k-points): 12 s on 4 vCPUs (Intel Xeon).", "Our DFT code, r²SCAN DFPT Γ-point phonons, permittivity and Born charges with their ground state (22 atoms, 75 k-points, further k-points of its own for the field's response): 41 s on 16 vCPUs (AMD EPYC).", "pydefect, finite-size charge corrections, 7 runs: 2 to 4 s each on 4 vCPUs (AMD EPYC), summing to 21 s.", "Its runs, timed or not, include those on the perfect crystal, and the semilocal search for the defect's structures."]}}